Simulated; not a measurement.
{"formula": "TaFeCoNi", "space_group": "Pmmm", "property": "relaxed structure and formation energy", "method": {"name": "r²SCAN", "program": "dft", "known_error": "On magnetic metals in our tests, it missed measured formation enthalpies by 0.08 eV per atom and volumes by 2% on average. Its competing phases and elements may have used any of our builds. Put on one zero, their energies agreed within 0.13 meV per atom in nine of ten, but about one magnetic run in fifty ended in another state."}, "notes": ["A learned potential took the relaxation's first steps, and DFT finished it. No distortion of lower symmetry was looked for, except any that an order of spins or orbitals brings, so the crystal may be unstable against one.", "The values with spin–orbit coupling rest on a further run, with no atom moved and the spins started along c. All the others leave it out.", "The hull is built from a list of measured and predicted phases of these elements, in the same method. Most of those were relaxed by a learned potential and then loosely by DFT, which in a few left the potential's cell as it was.", "In our tests the cohesive energies of 22 transition metals missed by 0.4 eV per atom on average, and a compound carries its elements' errors in proportion.", "The states at the Fermi level are averaged over about 0.1 eV.", "Our list of phases has no other structure of this formula, so none was compared.", "r²SCAN puts the magnetic metals Cr, Fe and Co too low in energy beside many of their compounds, so one that has been made can seem unstable, most of all where that element is among its competing phases. In our tests, the formation energies of CoSb, Co₂P, Zr₂Co, HfCo₂, FeGe, FeSi and Cr₃Si lay about 0.1 to 0.2 eV per atom above measured ones, but those of Pt's alloys with Cr or Fe (CrPt₃, FePt, FePt₃ and Fe₃Pt) lay about as far below.", "r²SCAN can give a metal moments that are too large, or that the real one lacks, and can choose the wrong order."], "values": {"formation_energy_eV_per_atom": -0.112, "energy_above_hull_meV_per_atom": 142, "cohesive_energy_eV_per_atom": 5.61, "band_gap_eV": 0.0, "states_at_fermi_level_per_eV_per_atom": 0.32, "unenhanced_sommerfeld_coefficient_mJ_per_K2_per_mol_of_atoms": 0.76, "density_g_per_cm3": 12.1, "volume_Å3_per_atom": 12.16, "magnetic_order": "ferromagnetic", "kind_of_order_is_decided_in_this_method": true, "net_moment_μB_per_formula_unit": 1.9, "formation_energy_with_spin_orbit_eV_per_atom": -0.117, "band_gap_with_spin_orbit_eV": 0.0, "states_at_fermi_level_with_spin_orbit_per_eV_per_atom": 0.33, "dimensions_of_bonding": 3, "is_polar": false, "nearest_neighbours_Å": {"Fe–Ni": 2.57, "Ta–Co": 2.57}, "neighbours": {"Ta": "4 Co at 2.57 Å, 4 Ni at 2.58 Å and 4 Fe at 2.59 Å [cuboctahedron]", "Fe": "4 Ni at 2.57 Å, 4 Co at 2.58 Å and 4 Ta at 2.59 Å [cuboctahedron]", "Co": "4 Ta at 2.57 Å, 4 Fe at 2.58 Å and 4 Ni at 2.59 Å [cuboctahedron]", "Ni": "4 Fe at 2.57 Å, 4 Ta at 2.58 Å and 4 Co at 2.59 Å [cuboctahedron]"}, "shortest_distances_of_other_pairs_Å": {"Ta–Ta": 3.64, "Fe–Fe": 3.64, "Co–Co": 3.64, "Ni–Ni": 3.64}, "lowest_mixture_of_other_formulas": [{"formula": "FeCo", "space_group": "Pm-3m", "share_of_atoms": 0.5, "formation_energy_eV_per_atom": -0.219, "structure_is_from": "the Materials Project"}, {"formula": "Ta2Ni", "space_group": "I4/mcm", "share_of_atoms": 0.3, "formation_energy_eV_per_atom": -0.253, "structure_is_from": "the Materials Project"}, {"formula": "TaNi3", "space_group": "I4/mmm", "share_of_atoms": 0.2, "formation_energy_eV_per_atom": -0.341, "structure_is_from": "the Materials Project"}], "energy_above_that_mixture_meV_per_atom": 142}, "structure": {"cell": {"a": 3.643, "b": 3.637, "c": 3.67}, "sites": [["Ta", "1a", 0, 0, 0], ["Fe", "1d", 0.5, 0, 0.5], ["Co", "1f", 0.5, 0.5, 0], ["Ni", "1g", 0, 0.5, 0.5]], "relaxed_in": "r²SCAN", "before_relaxation": {"source": "a calculated one from the Alexandria database", "space_group": "Pmmm", "cell": {"a": 3.621, "b": 3.687, "c": 3.7}, "sites": [["Ta", "1a", 0, 0, 0], ["Fe", "1d", 0.5, 0, 0.5], ["Co", "1f", 0.5, 0.5, 0], ["Ni", "1g", 0, 0.5, 0.5]]}}, "notes_on_the_results": {"notes": ["The formation energy is relative to bcc Ta, ferromagnetic bcc Fe, ferromagnetic fcc Co (lower in r²SCAN than its usual form) and ferromagnetic fcc Ni."]}, "run_times": {"relaxation_and_ground_state": ["The learned potential PET-OMat, first guess at the structure, which DFT may not use (4 atoms): 12 s on 4 vCPUs (AMD EPYC).", "r²SCAN single point, 7 runs (spin-polarised): from 16 s (4 atoms, 200 k-points) to 44 s (8 atoms, 320 k-points, light settings) on 4 vCPUs (AMD EPYC), summing to 3.2 min.", "r²SCAN relaxation (4 atoms, 700 k-points, spin-polarised, 6 steps): 22 s on 4 vCPUs (AMD EPYC).", "r²SCAN relaxation, 8 runs (spin-polarised): from 22 s (8 atoms, 392 k-points, 8 steps) to 54 s (8 atoms, 882 k-points, 5 steps) on 16 vCPUs (AMD EPYC), summing to 4.2 min.", "r²SCAN single point, 16 runs (light settings): from 7 s (4 atoms, 640 k-points) to 34 s (8 atoms, 7×7×7 k-mesh, spin-polarised) on 4 vCPUs (AMD EPYC), summing to 4.8 min.", "r²SCAN single point, 3 runs (8 atoms, spin-polarised): from 11 s (7×7×7 k-mesh, light settings) to 19 s (900 k-points) on 16 vCPUs (AMD EPYC), summing to 49 s.", "r²SCAN single point with band energies (4 atoms, 4,312 k-points, bands at 667 k-points, spin-polarised): 18 s on 16 vCPUs (AMD EPYC).", "r²SCAN single point with density of states (4 atoms, 2,662 k-points, spin-polarised): 13 s on 16 vCPUs (AMD EPYC).", "r²SCAN+SOC single point with density of states (4 atoms, 2,662 k-points): 22 s on 16 vCPUs (AMD EPYC).", "Together these used 2.1 vCPU-hours."]}}